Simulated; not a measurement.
{"formula": "Li2Ag(CO3)2", "space_group": "P-1", "property": "altermagnetism and spin splitting", "method": {"name": "r²SCAN", "program": "dft", "known_error": "Its classing of a given order agreed with a second analysis for all 137 antiferromagnets in our tests, so it is as sure as the calculated order and structure."}, "notes": ["These values belong to the calculated collinear order, which may well not be the real one, and another order would have others.", "The remaining notes are on the crystal's structure and ground state.", "r²SCAN can choose the wrong magnetic order, or give one to a crystal that really has none."], "caution": "The crystal's structure or ground state is in some doubt; see the notes after the results.", "values": {"is_altermagnet": false, "largest_spin_moment_within_a_sphere_μB": 0.47}, "structure": {"cell": {"a": 4.785, "b": 4.951, "c": 5.837, "alpha": 77.01, "beta": 83.84, "gamma": 61.64}, "sites": [["Li", "2i", 0.2914, 0.463, 0.6486], ["Ag", "1a", 0, 0, 0], ["C", "2i", 0.3624, 0.2162, 0.2527], ["O", "2i", 0.0877, 0.2334, 0.233], ["O", "2i", 0.373, 0.4459, 0.3078], ["O", "2i", 0.3856, 0.0335, 0.7788]], "relaxed_in": "r²SCAN", "starting_structure": "a calculated one from the Alexandria database"}, "ground_state": {"method": "r²SCAN", "program": "dft", "energy_above_hull_meV_per_atom": 9, "magnetic_order": "antiferromagnetic", "kind_of_order_is_decided_in_this_method": false}, "notes_on_the_results": {"notes": ["In the calculated order, spins are parallel out to 4.79 Å, and opposed in all of the Ag–Ag pairs at 4.95 Å and in all at 4.99 Å. The real crystal's pattern can be another.", "It isn't an altermagnet, since a translation takes one spin's atoms to the other's, which makes the two spins' bands the same at every k-point. None of the orders that were searched is one.", "The remaining notes are on the crystal's structure and ground state.", "The magnetic order is undecided, since the lowest states are too close to rank with confidence.", "The gap depends on the order: in r²SCAN and on the same k-points, another state, with a net moment of 1.0 μB per formula unit, has a gap that is 0.09 eV narrower.", "Without a U, the gap in r²SCAN of a compound with moments on an open d shell can be several times too narrow."]}}